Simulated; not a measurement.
{"formula": "C30H34", "space_group": "P-1", "property": "Bader charges", "method": {"name": "r²SCAN+rVV10, with Bader's analysis of the density", "program": "our DFT code", "known_error": "In our tests on over 100 crystals, our DFT code's and VASP's mean charges of an element differed by 0.01 e in the median, and by about 0.3 e at most, in perchlorates, where our DFT code's match a calculation with all the electrons."}, "notes": ["Sites are numbered by element in the order of the structure's list, and are given only where an element's atoms differ by 0.05 e or more.", "A Bader charge is not an oxidation state: in a salt it's usually smaller, and in an alloy it also counts how the atoms share the space.", "Our own script averages the atoms' charges, and gives any maximum of the density on a bond between two like atoms of a non-metal or metalloid to those atoms."], "caution": "The crystal's structure or ground state is in some doubt; see the notes after the results.", "structure": {"cell": {"a": 7.402, "b": 9.107, "c": 9.128, "alpha": 108.46, "beta": 107.4, "gamma": 94.6}, "sites": [["C", "2i", 0.0005, 0.471, 0.1439], ["C", "2i", -0.0017, 0.4376, 0.2849], ["C", "2i", 0.0649, 0.7121, 0.7263], ["C", "2i", 0.0642, 0.6563, 0.012], ["C", "2i", 0.0645, 0.6262, 0.155], ["C", "2i", 0.1275, 0.8378, 0.8796], ["C", "2i", 0.127, 0.8105, 0.0185], ["C", "2i", 0.129, 0.7519, 0.3084], ["C", "2i", 0.1857, 0.8625, 0.438], ["C", "2i", 0.2555, 0.0017, 0.5866], ["C", "2i", 0.3214, 0.149, 0.5547], ["C", "2i", 0.3941, 0.2945, 0.7109], ["C", "2i", 0.4309, 0.2612, 0.1993], ["C", "2i", 0.4534, 0.443, 0.6804], ["C", "2i", 0.4816, 0.4094, 0.1651], ["H", "2i", 0.0484, 0.5344, 0.4022], ["H", "2i", 0.0673, 0.7349, 0.6172], ["H", "2i", 0.1411, 0.023, 0.6402], ["H", "2i", 0.1751, 0.9564, 0.8871], ["H", "2i", 0.1748, 0.9067, 0.1364], ["H", "2i", 0.2007, 0.1679, 0.4629], ["H", "2i", 0.281, 0.3114, 0.7662], ["H", "2i", 0.3036, 0.2633, 0.2367], ["H", "2i", 0.3312, 0.4594, 0.5872], ["H", "2i", 0.3751, 0.9819, 0.6794], ["H", "2i", 0.3574, 0.4235, 0.0722], ["H", "2i", 0.4027, 0.1545, 0.0916], ["H", "2i", 0.4349, 0.1284, 0.5009], ["H", "2i", 0.4032, 0.6028, 0.8879], ["H", "2i", 0.4313, 0.5722, 0.3725], ["H", "2i", 0.4498, 0.7477, 0.7006], ["H", "2i", 0.5168, 0.2752, 0.8011]], "relaxed_in": "r²SCAN+rVV10", "starting_structure": "a measured one from the Crystallography Open Database"}, "values": {"mean_charges_e": {"C": -0.02, "H": 0.02}, "charges_of_unlike_sites_e": {"C1": 0.0, "C2": -0.03, "C3": -0.04, "C4": 0.0, "C5": 0.09, "C6": -0.03, "C7": -0.04, "C8": -0.18, "C9": -0.25, "C10": 0.1, "C11": 0.04, "C12": 0.03, "C13": -0.01, "C14": 0.03, "C15": 0.04, "H1": 0.06, "H2": 0.05, "H3": 0.05, "H4": 0.05, "H5": 0.07, "H6": 0.0, "H7": 0.0, "H8": 0.01, "H9": -0.02, "H10": 0.04, "H11": -0.01, "H12": -0.01, "H13": 0.01, "H14": -0.01, "H15": 0.0, "H16": -0.01, "H17": 0.0}, "mean_basin_volumes_Å3": {"C": 10.0, "H": 6.9}}, "ground_state": {"method": "r²SCAN+rVV10", "program": "our DFT code", "energy_above_hull_meV_per_atom": 145, "magnetic_order": "none"}, "notes_on_the_results": {"notes": ["The basins leave out 3% of the cell, where the density is under 0.001 electrons per bohr³.", "The remaining notes are on the crystal's structure and ground state.", "Its volume ends 8% smaller than in the measured structure from which it began. The calculation leaves out thermal and zero-point expansion.", "In our tests on crystals of molecules, so narrow a gap in r²SCAN+rVV10 was typically 25 to 40% narrower than HSE06's, which may itself be too narrow."]}, "run_times": {"this_property": ["Our DFT code, r²SCAN+rVV10 single point with Bader charges (64 atoms, 80 k-points): 47 s on 16 vCPUs (Intel Xeon)."]}}